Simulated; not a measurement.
{"formula": "RbTlCoO3", "space_group": "P-1", "property": "refractive index and optical absorption", "method": {"name": "r²SCAN+U by independent particles, moved to HSE06's gap, without excitons, local fields, phonons or spin–orbit coupling", "program": "dft", "known_error": "We have no test on magnets, and in our tests on 54 other crystals with direct gaps over 1.2 eV, it missed the refractive index measured below the gap by 3% on average."}, "notes": ["In a magnet one shift for all transitions is crude, and those within an ion's own shell, which colour many such crystals, are missing. If p, d or f levels of Tl form a band edge, spin–orbit coupling mixes them, which can brighten a weak or forbidden transition, though not one that parity forbids, and can shrink the spread between polarisations.", "The onsets share the error of HSE06's gap. In our tests on 44 magnetic insulators of 3d metals, HSE06 missed the measured gap, mostly an edge of absorption, by 0.7 eV on average, and was usually too wide.", "The remaining notes are on the crystal's structure and ground state.", "In our tests on oxides, the gap in r²SCAN with a U missed measured ones by 0.5 eV on average, and was about as often too wide as too narrow.", "r²SCAN+U can choose the wrong magnetic order, or give one to a crystal that really has none."], "caution": "Some of these results are doubtful; see the notes after them.", "structure": {"cell": {"a": 3.447, "b": 6.804, "c": 9.51, "alpha": 73.57, "beta": 88.67, "gamma": 89.96}, "sites": [["Rb", "2i", 0.2354, 0.1609, 0.3017], ["Tl", "2i", 0.2584, 0.3695, 0.6479], ["Co", "2i", 0.2472, 0.8547, 0.0764], ["O", "2i", 0.2197, 0.585, 0.2127], ["O", "2i", 0.2586, 0.0331, 0.8689], ["O", "2i", 0.2752, 0.7071, 0.4877]], "relaxed_in": "r²SCAN+U (U = 2.3 eV on Co)", "starting_structure": "a calculated one from the Alexandria database"}, "values": {"refractive_index_at_long_wavelengths": 2.03, "electronic_permittivity": 4.11, "refractive_index_at_589_nm": 2.15, "refractive_index_at_589_nm_by_polarisation": {"at 14° from b": 1.95, "at 48° from c": 2.17, "at 38° from a": 2.31}, "birefringence_at_long_wavelengths": 0.243, "birefringence_at_589_nm": 0.353, "abbe_number": null, "onset_of_direct_absorption_at_1_per_μm_eV": 1.72, "onset_above_band_gap_eV": 0.29, "onset_of_direct_absorption_at_10_per_μm_eV": 3.28, "direct_absorption_at_589_nm_per_μm": 2.2, "efficiency_of_an_ideal_solar_cell_0.5_μm_thick_by_direct_absorption_percent": 23.6}, "ground_state": {"method": "r²SCAN+U", "program": "dft", "energy_above_hull_meV_per_atom": 94, "magnetic_order": "antiferromagnetic"}, "notes_on_the_results": {"notes": ["Every transition is moved up by 0.66 eV, which makes the least direct gap 1.46 eV, as in HSE06. The band gap in HSE06 is 1.43 eV, and without phonons nothing is absorbed between the two.", "The transition across r²SCAN+U's least direct gap is weak: its Kane energy 2|p|²/m is 0.05 eV, as a mean over polarisations. The first transition at that point whose mean Kane energy is 1 eV or more lies 1.65 eV higher.", "Some polarisation reaches 1 per μm at 1.65 eV, and at 2.15 eV all of them do, a spread of 0.50 eV. The first polarisation lies at 9° from c and the last at 24° from b, 54° apart.", "Up to 8 eV, the mean ε₂, smoothed by 0.1 eV, has a peak of 3.7 at 7.7 eV.", "Light of 589 nm lies above the direct gap, so the index there is the real part of a complex one, which we haven't tested and which can change fast with the wavelength. The mean index rises by 0.0286 from 656 to 486 nm, for an Abbe number of 40.2, which doesn't count, since the crystal absorbs at or near those wavelengths.", "Sunlight (AM1.5G) offers 31.5 mA/cm² above the band gap of 1.43 eV, of which a film 500 nm thick on a mirror, with no reflection at its front, absorbs 22.8. With only the radiative loss of a perfect absorber with that gap, a film's efficiency would be 23.6%.", "The remaining notes are on the crystal's structure and ground state.", "The crystal's relaxation began in space group P2_1/m with 12 atoms in the primitive cell, and didn't keep that symmetry."]}, "run_times": {"this_property": ["HSE06 single point with band energies (24 atoms, 18 k-points, bands at 6 k-points, spin-polarised): 77 s on 16 vCPUs (Intel Xeon).", "r²SCAN+U single point with independent-particle optics (24 atoms, 90 k-points, 219 bands, k·p interpolation between the k-points, spin-polarised): 4.0 min on 16 vCPUs (Intel Xeon).", "r²SCAN+U single point with independent-particle optics (24 atoms, 90 k-points, 1 k-point for the optics, 53 empty bands, spin-polarised): 91 s on 16 vCPUs (Intel Xeon).", "Together these used 1.8 vCPU-hours."]}}